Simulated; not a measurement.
{"formula": "MgPd2Al2", "space_group": "P4/mbm", "property": "relaxed structure and formation energy", "method": {"name": "r²SCAN", "program": "dft", "known_error": "On alloys and other crystals with few anions or none in our tests, it missed measured formation enthalpies by 0.05 eV per atom and volumes by 1.5% on average. Its competing phases and elements may have used any of our builds. Put on one zero, their energies agreed within 0.13 meV per atom in nine of ten, but about one magnetic run in fifty ended in another state."}, "notes": ["A learned potential took the relaxation's first steps, and DFT finished it. No distortion of lower symmetry was looked for, except any that an order of spins or orbitals brings, so the crystal may be unstable against one.", "The hull is built from a list of measured and predicted phases of these elements, in the same method. Most of those were relaxed by a learned potential and then loosely by DFT, which in a few left the potential's cell as it was.", "In our tests the cohesive energies of 22 transition metals missed by 0.4 eV per atom on average, and a compound carries its elements' errors in proportion.", "The states at the Fermi level are averaged over about 0.1 eV.", "The formation energy is relative to hcp Mg, fcc Pd (ferromagnetic in r²SCAN, unlike the real metal; the moments lower that metal by about 10 meV per Pd atom) and fcc Al."], "values": {"formation_energy_eV_per_atom": -0.725, "energy_above_hull_meV_per_atom": 49, "cohesive_energy_eV_per_atom": 4.14, "band_gap_eV": 0.0, "states_at_fermi_level_per_eV_per_atom": 0.23, "unenhanced_sommerfeld_coefficient_mJ_per_K2_per_mol_of_atoms": 0.54, "density_g_per_cm3": 6.2, "volume_Å3_per_atom": 15.58, "magnetic_order": "none", "dimensions_of_bonding": 3, "is_polar": false, "nearest_neighbours_Å": {"Pd–Al": 2.56, "Mg–Al": 2.87}, "neighbours": {"Mg": "4 Al at 2.87 Å, 2 Mg at 2.91 Å and 8 Pd at 3.09 Å", "Pd": "6 Al (2 at 2.56 and 4 at 2.62 Å), 2 Pd at 2.91 Å and 4 Mg at 3.09 Å", "Al": "6 Pd (2 at 2.56 and 4 at 2.62 Å), 3 Al (1 at 2.71 and 2 at 2.91 Å) and 2 Mg at 2.87 Å"}, "lowest_mixture_of_other_formulas": [{"formula": "Mg3Pd2Al", "space_group": "Fd-3m", "share_of_atoms": 0.4, "formation_energy_eV_per_atom": -0.647, "structure_is_by_analogy": true}, {"formula": "Pd2Al3", "space_group": "P-3m1", "share_of_atoms": 0.333, "formation_energy_eV_per_atom": -0.804, "structure_is_from": "the Materials Project"}, {"formula": "PdAl", "space_group": "P2_13", "share_of_atoms": 0.267, "formation_energy_eV_per_atom": -0.926, "structure_is_from": "the Materials Project"}], "energy_above_that_mixture_meV_per_atom": 49}, "structure": {"cell": {"a": 7.319, "c": 2.909}, "sites": [["Mg", "2a", 0, 0, 0], ["Pd", "4h", 0.1656, 0.6656, 0.5], ["Al", "4g", 0.3692, 0.8692, 0]], "relaxed_in": "r²SCAN", "before_relaxation": {"source": "a calculated one from the Alexandria database", "space_group": "P4/mbm", "cell": {"a": 7.332, "c": 2.961}, "sites": [["Mg", "2a", 0, 0, 0], ["Pd", "4h", 0.1653, 0.6653, 0.5], ["Al", "4g", 0.3687, 0.8687, 0]]}}, "notes_on_the_results": {"notes": ["Another structure of this formula, one from Alexandria in space group P4/mbm too but with its atoms arranged differently, lies 13 meV per atom below the crystal. That structure has a formation energy of −0.738 eV per atom and 15.7 Å³ per atom, and is listed with 10 atoms in its primitive cell. On its own mesh of k-points, that structure's gap is zero in r²SCAN.", "No lower state came from starting with parallel spins."]}, "run_times": {"relaxation_and_ground_state": ["The learned potential PET-MAD, first guess at the structure, which DFT may not use (10 atoms): 8 s on 4 vCPUs (AMD EPYC).", "r²SCAN single point, 5 runs (10 atoms): from 4 s (192 k-points, light settings) to 16 s (550 k-points) on 4 vCPUs, summing to 46 s.", "r²SCAN relaxation (10 atoms, 252 k-points, 5 steps): 10 s on 4 vCPUs (AMD EPYC).", "r²SCAN relaxation (10 atoms, 550 k-points, 5 steps): 14 s on 16 vCPUs (Intel Xeon).", "r²SCAN single point with band energies (10 atoms, 288 k-points, bands at 160 k-points): 12 s on 16 vCPUs (Intel Xeon).", "Together these used 11 vCPU-minutes."]}}